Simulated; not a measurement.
{"formula": "KNiAsO4", "space_group": "R-3", "property": "orbital make-up of the electronic states", "method": {"name": "r²SCAN+U (U = 2.4 eV on Ni), with Löwdin's projections of the states", "program": "our DFT code", "known_error": "In our tests on eleven compounds of Cr to Ni, VASP's U, which acts on other orbitals than our DFT code's, gave the d states 1 to 9 points more of the valence edge, in one made the lowest empty state another band's, and moved the d states' centre up by up to 0.4 eV and the anion's p down by up to 0.6 in the five where those were compared, while another choice of orbitals often changes a share by 10 to 60% of itself."}, "notes": ["Our DFT code projects the states on free atoms' orbitals, made orthogonal by Löwdin's method, and our own script averages over energy, so counts and shares are approximate.", "A shell's centre is the mean energy of the middle 80% of its filled states, over all its element's atoms, and its marks are the means around their 10% and 90% points. Its count includes its share of the bonds, so a formally empty shell has one too.", "What a shell has below the lowest energy that is counted, as in the 2s bands of N, O and F, is left out, so its count can be short.", "Energies are from the valence-band top, and states are counted down to −12 eV, or −17 for K 3p and As 4s. A shell may have gaps between its marks, so its centre is a mean and needn't be a level. Weight in a distant band can pull a mark far out, and the centre too.", "The U lowers the filled states of the shell that it acts on and raises the empty ones, so these figures depend on its size.", "The shares of the highest filled and the lowest empty state are means over any states that are degenerate with them. Those within 0.3 eV can differ, since a flatter band nearby can outweigh that state.", "The remaining notes are on the crystal's structure and ground state.", "In our tests on oxides of divalent Mn or Ni, the gap in r²SCAN with a U was mostly too narrow, by up to 1.8 eV.", "r²SCAN+U can choose the wrong magnetic order, or give one to a crystal that really has none."], "caution": "Some of these results are doubtful; see the notes after them.", "structure": {"cell": {"a": 4.993, "c": 28.644}, "sites": [["K", "6c", 0, 0, 0.2112], ["Ni", "6c", 0, 0, 0.3347], ["As", "6c", 0, 0, 0.0606], ["O", "6c", 0, 0, 0.1189], ["O", "18f", 0.0052, 0.3441, 0.6249]], "relaxed_in": "r²SCAN+U (U = 2.4 eV on Ni)", "starting_structure": "a calculated one from the Materials Project"}, "values": {"filled_shells": {"K 3p": {"electrons_per_atom": 6.0, "centre_eV": -11.65, "lower_mark_eV": -11.7, "upper_mark_eV": -11.6}, "Ni 3d": {"electrons_per_atom": 8.2, "centre_eV": -2.2, "lower_mark_eV": -4.8, "upper_mark_eV": -0.5}, "As 4s": {"electrons_per_atom": 0.5, "centre_eV": -8.65, "lower_mark_eV": -8.9, "upper_mark_eV": -6.5}, "As 4p": {"electrons_per_atom": 1.2, "centre_eV": -4.79, "lower_mark_eV": -6.2, "upper_mark_eV": -2.1}, "O 2p": {"electrons_per_atom": 5.1, "centre_eV": -2.57, "lower_mark_eV": -6.1, "upper_mark_eV": -0.5}}, "shares_within_0.3_eV_of_the_valence_band_top_percent": {"O 2p": 70, "Ni 3d": 27, "As 4p": 1, "the rest": 2}, "shares_within_0.3_eV_of_the_conduction_band_bottom_percent": {"O 2p": 16, "As 4s": 13, "Ni 3d": 2, "the rest": 69}, "shares_of_the_highest_filled_state_percent": {"O 2p": 71, "Ni 3d": 27, "the rest": 2}, "shares_of_the_lowest_empty_state_percent": {"O 2p": 13, "As 4s": 12, "the rest": 75}}, "ground_state": {"method": "r²SCAN+U", "program": "our DFT code", "energy_above_hull_meV_per_atom": 0, "magnetic_order": "antiferromagnetic"}, "notes_on_the_results": {"notes": ["The highest energy at which K 3p holds most of the states is −11.55 eV, and the next band begins 2.45 eV above that.", "The rest of the states lies in shells that aren't named, such as most elements' outer s, or in no orbital, as between the atoms. At the conduction-band bottom it is so large that the named shells are a poor description. Most metals' empty p shells aren't projected on, so their neighbours' counts and shares take in part of that weight."]}, "run_times": {"this_property": ["Our DFT code, r²SCAN+U single point with density of states (28 atoms, 45 k-points, 462-point k-mesh for the density of states, spin-polarised): 1.9 min on 16 vCPUs (AMD EPYC)."]}}